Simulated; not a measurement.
{"formula": "Zr6Co16Al7", "space_group": "Fm-3m", "property": "magnetocrystalline anisotropy and orbital moments", "method": {"name": "r²SCAN with spin–orbit coupling, in the projected form, by second variation, summed by tetrahedra, without the spins' canting", "program": "dft", "known_error": "On 20 ferromagnetic metals in our tests, given their measured structures and orders, it had the measured easy direction for 16 and the anisotropy constant within a factor of two for 10, but another order can reverse its sign. r²SCAN has no unique form for spins that can tilt. On 60 random magnets with small cells, in the DFT code but with smearing, older PAW data and coarser k-meshes, the spin–orbit part in its multicollinear form, which we trust less, differed from the projected form's by a median of 21%, and had the other sign for 6."}, "notes": ["The anisotropy is for 0 K, and includes the dipolar energy. We haven't tested the orbital moments against measurements.", "The remaining notes are on the crystal's structure and ground state.", "r²SCAN puts the magnetic metals Cr, Fe and Co too low in energy beside many of their compounds, so one that has been made can seem unstable, most of all where that element is among its competing phases.", "r²SCAN can give a metal moments that are too large, or that the real one lacks, and can choose the wrong order."], "caution": "The crystal's structure or ground state is in some doubt; see the notes after the results.", "values": {"anisotropy_constant_MJ_per_m3": -0.21, "anisotropy_energy_meV_per_magnetic_atom": -0.032, "easy_plane_at_right_angles_to": "c", "direction_is_clear_of_the_k_point_error": true, "orbital_moments_μB": {"spins along c": {"Co1": 0.06, "Co2": 0.063, "Al2": -0.001}, "spins along a": {"Co1": 0.058, "Co2": 0.064, "Al2": -0.003}}}, "structure": {"cell": {"a": 11.677}, "sites": [["Zr", "24e", 0.2818, 0, 0], ["Co", "32f", 0.1235, 0.1235, 0.1235], ["Co", "32f", 0.3249, 0.3249, 0.3249], ["Al", "4a", 0, 0, 0], ["Al", "24d", 0, 0.25, 0.25]], "relaxed_in": "r²SCAN", "starting_structure": "a calculated one from the Alexandria database"}, "ground_state": {"method": "r²SCAN", "program": "dft", "energy_above_hull_meV_per_atom": 93, "magnetic_order": "ferrimagnetic"}, "notes_on_the_results": {"notes": ["In the calculated order, spins are parallel out to 2.50 Å, and opposed in 2/3 of the Co1–Co1 pairs at 2.88 Å and in none of the Co1–Co2 pairs at 4.07 Å. An element's sites are numbered as they come in the structure. The real crystal's pattern can be another.", "Spin–orbit coupling is added to the collinear state by second variation. In r²SCAN the spin moments within atomic spheres are Co1 ±1.18; Co2 1.34 and −1.28; Al2 ±0.03 and 0.00 μB.", "The spins lie in the plane at right angles to c. Along c they cost 0.0319 meV per magnetic atom more, so K = −0.205 MJ/m³, to within about 0.040 from the k-points and how they are summed. The order has less symmetry than the crystal, and this is for the domain whose spins are reversed by the shortest step along [011] and kept by that along [110].", "In meV per magnetic atom, the energy along a less that along c is made of −0.0283 from spin–orbit coupling in second variation with smearing, −0.0126 from removing the smearing and +0.0090 from the dipolar fields between the atoms (without a sample's shape). Half the change in each element's spin–orbit energy is Zr +0.0062, Co −0.0328, Al +0.0001. That splits what two elements cause together equally between them, and would add up to the first part if second order were exact.", "Orbital moments are means over a site's atoms, projected on orthogonalised (Löwdin) atomic orbitals, in second variation, and positive where parallel to the atom's spin.", "The dipolar part is summed over the spin density of the run without spin–orbit coupling. It leaves out each atom's field on itself, taking an atom to be all the points that lie nearest to it.", "In its projected form, r²SCAN sees the spin density only along the direction that is being tested, so a tilt of the spins away from that direction has no exchange field. Symmetry lets the spins cant when they lie along some of these directions. The projected form leaves out the energy of that canting, which can exceed the whole anisotropy, and reverse its sign.", "The finest k-mesh has 512 points. The directions' energies are summed on it by tetrahedra, which have no smearing but converge more slowly with the k-mesh. The density, the spin and orbital moments and the elements' shares have a Gaussian smearing of 0.1 eV. The PAW data and the cutoff, of 561 eV, are the defaults of the DFT code.", "The remaining notes are on the crystal's structure and ground state.", "In its magnetic order, a distortion strains the crystal by up to 0.4% and shifts atoms by up to 0.02 Å, which is averaged out in the structure that is given."]}, "run_times": {"this_property": ["r²SCAN single point (58 atoms, 64 k-points, spin-polarised): 2.8 min on 16 vCPUs (Intel Xeon).", "NumPy and SciPy, dipolar sum over the spin density: 45 s on 16 vCPUs (Intel Xeon).", "r²SCAN single point with force-theorem magnetic anisotropy, continued from the converged state, 2 runs (58 atoms, 64 k-points, spin-polarised): 5.8 min and 19 min (512-point k-mesh for the non-self-consistent bands) on 16 vCPUs (Intel Xeon).", "Together these used 7.6 vCPU-hours."]}}